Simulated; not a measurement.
{"formula": "LaVI5O16", "space_group": "P2_1/c", "property": "cell", "units": {"volume": "Å³ per atom", "a": "Å", "b": "Å", "c": "Å", "β": "degrees"}, "notes": ["A calculated cell leaves out zero-point and thermal expansion, unless its method names them.", "The starting structure is a measured one from the Crystallography Open Database, with 92 atoms in the primitive cell.", "The ground states with a U are in PBE+U (U = 2.4 eV on V).", "Each ground state has the lowest of a few collinear magnetic orders, which needn't be the real crystal's.", "A method without structure_from relaxed the crystal itself. Its time sums all of its runs on this crystal, with any search of magnetic orders. A method with structure_from starts from that ground state, whose runs its time leaves out, and so does one with relaxed_again_from, which then relaxes the crystal by its own method. Runs on elements and free atoms, which many crystals share, are mostly left out too. Machines differ, so like runs' times can differ severalfold. K-points are counted before symmetry."], "calculated": {"the local density approximation": [{"method": "LDA", "program": "our DFT code", "values": {"volume": 14.13, "a": 7.235, "b": 17.66, "c": 12.314, "β": 124.31}, "magnetic_order": "ferromagnetic, undecided", "vCPU_hours": 10, "longest_run": "Our DFT code, LDA single point with band energies (92 atoms, 36 k-points, bands at 90 k-points, spin-polarised): 7.7 min on 16 vCPUs (Intel Xeon)"}], "GGAs": [{"method": "BLYP", "program": "our DFT code", "values": {"volume": 17.21, "a": 7.856, "b": 18.687, "c": 13.05, "β": 124.24}, "magnetic_order": "ferromagnetic, undecided", "vCPU_hours": 7.0, "longest_run": "Our DFT code, BLYP relaxation (92 atoms, 18 k-points, spin-polarised, 11 steps): 5.5 min on 16 vCPUs (Intel Xeon)"}, {"method": "PBE", "program": "our DFT code", "values": {"volume": 16.21, "a": 7.653, "b": 18.397, "c": 12.819, "β": 124.3}, "magnetic_order": "ferromagnetic, undecided", "vCPU_hours": 10.0, "longest_run": "Our DFT code, PBE relaxation (92 atoms, 18 k-points, spin-polarised, 10 steps): 5.2 min on 16 vCPUs (Intel Xeon)"}, {"method": "PBEsol", "program": "our DFT code", "values": {"volume": 14.98, "a": 7.392, "b": 18.001, "c": 12.53, "β": 124.26}, "magnetic_order": "ferromagnetic, undecided", "vCPU_hours": 11, "longest_run": "Our DFT code, PBEsol single point (92 atoms, 36 k-points, spin-polarised): 6.3 min on 16 vCPUs (Intel Xeon)"}, {"method": "revPBE", "program": "our DFT code", "values": {"volume": 17.37, "a": 7.901, "b": 18.622, "c": 13.083, "β": 123.89}, "magnetic_order": "ferromagnetic, undecided", "vCPU_hours": 7.2, "longest_run": "Our DFT code, revPBE relaxation (92 atoms, 18 k-points, spin-polarised, 10 steps): 4.8 min on 16 vCPUs (Intel Xeon)"}, {"method": "RPBE", "program": "our DFT code", "values": {"volume": 17.87, "a": 7.996, "b": 18.68, "c": 13.168, "β": 123.31}, "magnetic_order": "ferromagnetic, undecided", "vCPU_hours": 8.5, "longest_run": "Our DFT code, RPBE relaxation (92 atoms, 18 k-points, spin-polarised, 11 steps): 5.6 min on 16 vCPUs (Intel Xeon)"}], "GGAs with dispersion forces": [{"method": "BEEF-vdW", "program": "VASP 6.6.1", "values": {"volume": 16.57, "a": 7.766, "b": 18.496, "c": 12.856, "β": 124.36}, "magnetic_order": "ferromagnetic, undecided"}, {"method": "PBE+D3", "program": "our DFT code", "values": {"volume": 15.37, "a": 7.487, "b": 18.158, "c": 12.595, "β": 124.31}, "magnetic_order": "ferromagnetic, undecided", "vCPU_hours": 10, "longest_run": "Our DFT code, PBE+D3 relaxation (92 atoms, 18 k-points, spin-polarised, 11 steps): 5.0 min on 16 vCPUs (Intel Xeon)"}, {"method": "revPBE+D3", "program": "our DFT code", "values": {"volume": 15.42, "a": 7.512, "b": 18.165, "c": 12.595, "β": 124.34}, "magnetic_order": "ferromagnetic, undecided", "vCPU_hours": 9.8, "longest_run": "Our DFT code, revPBE+D3 relaxation (92 atoms, 18 k-points, spin-polarised, 11 steps): 4.8 min on 16 vCPUs (Intel Xeon)"}, {"method": "vdW-DF2", "program": "VASP 6.6.1", "values": {"volume": 16.7, "a": 7.75, "b": 18.65, "c": 12.889, "β": 124.41}, "magnetic_order": "ferromagnetic, undecided"}], "meta-GGAs": [{"method": "LAK", "program": "VASP 6.6.1", "values": {"volume": 15.96, "a": 7.628, "b": 18.27, "c": 12.753, "β": 124.29}, "magnetic_order": "ferromagnetic, undecided"}, {"method": "MS2", "program": "VASP 6.6.1", "values": {"volume": 15.32, "a": 7.46, "b": 18.042, "c": 12.647, "β": 124.08}, "magnetic_order": "ferromagnetic, undecided"}, {"method": "r²SCAN", "program": "our DFT code", "values": {"volume": 15.52, "a": 7.521, "b": 18.117, "c": 12.679, "β": 124.25}, "magnetic_order": "ferromagnetic, undecided", "vCPU_hours": 12, "longest_run": "Our DFT code, r²SCAN single point with band energies (92 atoms, 24 k-points, bands at 31 k-points, spin-polarised): 7.8 min on 16 vCPUs (Intel Xeon)"}, {"method": "r²SCAN+D3", "program": "our DFT code", "values": {"volume": 15.19, "a": 7.453, "b": 18.014, "c": 12.589, "β": 124.24}, "magnetic_order": "ferromagnetic, undecided", "vCPU_hours": 11, "longest_run": "Our DFT code, r²SCAN+D3 single point (92 atoms, 24 k-points, spin-polarised): 6.7 min on 16 vCPUs (Intel Xeon)"}, {"method": "r²SCAN+D4", "program": "our DFT code", "values": {"volume": 15.21, "a": 7.458, "b": 18.019, "c": 12.592, "β": 124.24}, "magnetic_order": "ferromagnetic, undecided", "vCPU_hours": 9.7, "longest_run": "Our DFT code, r²SCAN+D4 single point with band energies (92 atoms, 24 k-points, bands at 30 k-points, spin-polarised): 6.3 min on 16 vCPUs (Intel Xeon)"}, {"method": "r²SCAN+rVV10", "program": "our DFT code", "values": {"volume": 15.04, "a": 7.422, "b": 17.956, "c": 12.55, "β": 124.21}, "magnetic_order": "ferromagnetic, undecided", "vCPU_hours": 13, "longest_run": "Our DFT code, r²SCAN+rVV10 single point (92 atoms, 36 k-points, spin-polarised): 9.9 min on 16 vCPUs (Intel Xeon)"}, {"method": "SCAN", "program": "VASP 6.6.1", "values": {"volume": 15.28, "a": 7.466, "b": 18.036, "c": 12.618, "β": 124.19}, "magnetic_order": "ferromagnetic, undecided"}], "functionals with a Hubbard U": [{"method": "PBE+U", "program": "our DFT code", "values": {"volume": 16.21, "a": 7.632, "b": 18.411, "c": 12.831, "β": 124.17}, "magnetic_order": "ferromagnetic, undecided", "vCPU_hours": 9.1, "longest_run": "Our DFT code, PBE+U relaxation (92 atoms, 6 k-points, spin-polarised, 10 steps): 3.6 min on 16 vCPUs (Intel Xeon)"}], "hybrid functionals": [{"method": "B3LYP", "program": "our DFT code", "values": {"volume": 16.51, "a": 7.728, "b": 18.422, "c": 12.898, "β": 124.22}, "magnetic_order": "ferromagnetic, undecided", "vCPU_hours": 47, "longest_run": "Our DFT code, B3LYP single point (92 atoms, 2 k-points, spin-polarised): 19 min on 32 vCPUs (Intel Xeon)"}, {"method": "HSE06", "program": "our DFT code", "values": {"volume": 15.72, "a": 7.564, "b": 18.159, "c": 12.729, "β": 124.2}, "magnetic_order": "ferromagnetic, undecided", "vCPU_hours": 50, "longest_run": "Our DFT code, HSE06 single point (92 atoms, 2 k-points, spin-polarised): 24 min on 32 vCPUs (AMD EPYC)"}, {"method": "HSE06+D3", "program": "our DFT code", "values": {"volume": 14.85, "a": 7.39, "b": 17.899, "c": 12.49, "β": 124.19}, "magnetic_order": "ferromagnetic, undecided", "vCPU_hours": 54, "longest_run": "Our DFT code, HSE06+D3 single point (92 atoms, 2 k-points, spin-polarised): 29 min on 32 vCPUs (AMD EPYC)"}, {"method": "HSEsol", "program": "our DFT code", "values": {"volume": 14.86, "a": 7.376, "b": 17.875, "c": 12.527, "β": 124.15}, "magnetic_order": "ferromagnetic, undecided", "vCPU_hours": 823, "longest_run": "Our DFT code, HSEsol single point with band energies, unfinished (92 atoms, 4 k-points, bands at 1 k-point, spin-polarised): 10 h on 32 vCPUs (AMD EPYC)"}, {"method": "PBE0", "program": "our DFT code", "values": {"volume": 15.69, "a": 7.561, "b": 18.152, "c": 12.72, "β": 124.22}, "magnetic_order": "ferromagnetic, undecided", "vCPU_hours": 55, "longest_run": "Our DFT code, PBE0 single point (92 atoms, 2 k-points, spin-polarised): 29 min on 32 vCPUs (Intel Xeon)"}, {"method": "r²SCAN0", "program": "our DFT code", "values": {"volume": 15.3, "a": 7.482, "b": 17.999, "c": 12.638, "β": 124.2}, "magnetic_order": "ferromagnetic, undecided", "vCPU_hours": 58, "longest_run": "Our DFT code, r²SCAN0 single point (92 atoms, 2 k-points, spin-polarised): 28 min on 32 vCPUs (Intel Xeon)"}, {"method": "r²SCANh", "program": "our DFT code", "values": {"volume": 15.43, "a": 7.505, "b": 18.068, "c": 12.662, "β": 124.23}, "magnetic_order": "ferromagnetic, undecided", "vCPU_hours": 48, "longest_run": "Our DFT code, r²SCANh single point (92 atoms, 2 k-points, spin-polarised): 23 min on 32 vCPUs (Intel Xeon)"}]}, "without_a_value": [{"methods": ["AM05 in VASP", "rev-vdW-DF2 in VASP", "optB86b-vdW in VASP", "optB88-vdW in VASP", "vdW-DF-cx in VASP", "vdW-DF3-opt2 in VASP", "rVV10 in VASP", "PBEsol in VASP", "r²SCAN in VASP", "PBE in VASP", "revTPSS in VASP"], "why": "It gave no result. It was stopped before it finished."}, {"methods": ["r²SCAN in ABINIT"]}, {"methods": ["r²SCAN-L in VASP"], "why": "Our set-up doesn't run it."}, {"methods": ["OFR2 in VASP"], "why": "Our set-up doesn't run it."}]}